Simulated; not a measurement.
{"material": "amorphous SiO₂/largely crystalline HfO₂ with an oxide layer of 75% Dy and 25% Nb", "family": "dipole layers between amorphous silica and largely crystalline hafnia", "design": {"dopant": "Dy", "codopant": "Nb", "share": 25}, "added_cations_1e14_per_cm2": {"Dy": 5.44, "Nb": 1.81}, "method": "Learned potentials made this structure. NEP89 quenched the two films, and PET-MAD relaxed them, and then, with every mass set to 25 u, melted the middle of the stack at 5000 K, held it at 3200 K for 4.5 ps, cooled it to 1400 K in 9 ps and then to 100 K, and relaxed it. r²SCAN in our DFT code at 500 eV (PAW, Γ point, dipole correction) then relaxed it for up to 12 steps, towards 0.12 eV/Å. Atoms tagged 0 stayed where the potentials put them, and those tagged 2 moved as one body. The undoped stacks' and crystalline oxides' values were calculated beforehand in our DFT code, with the same PAW files. A threshold shift is the vacuum step of a blank, which is the same stack with a layer of HfO₂, less this stack's. The learned potential is poor for open 4f shells, so it melted Y in place of Dy, and only the DFT relaxation tells the two apart. There Dy is trivalent, with its 4f electrons held in the core, so their levels are left out of the gap.", "check_against_measurements": "This method missed its check: for six elements, differences between mean shifts were 0.32 V off, where 0.25 was allowed and predicting no change gives 0.44. That supports a large change's direction, and not its size. The other quantities are unchecked. Measured with Dy alone, in other stacks: about −0.25 V from a 1 nm cap, of which an unknown share reached the interface (Van Elshocht et al., Journal of Vacuum Science and Technology B 27, 209, 2009). No measured shift was compared for Nb.", "limits": "There is no silicon channel, gate metal or fixed charge, and the layer was put at the interface by hand. The potentials have no explicit long-range electrostatics. PET-MAD's energies favour large dipoles more than r²SCAN's do, so it probably exaggerates differences between layers. The slab's free faces can set its gap. The melt's height is fixed by an assumed volume for each oxide, which the added thickness mostly repeats.", "note": "This is one small glass. Its step scatters from glass to glass by 0.6 to 1.2 V, depending on the layer, so only the mean of many is a prediction. A state's shares are as our DFT code divides it among the atoms, and another division would give other shares.", "caution": "Some of these results are doubtful; see the notes after them.", "zero_of_the_shifts": "The blank only adds HfO₂ to HfO₂, which should shift nothing, yet its vacuum step lies 0.26 ± 0.05 V from that of the stack with no layer, for an unknown cause. So the zero of these shifts is unsure by about that much, and those from the blank were mostly more negative than the measured ones.", "threshold_shift_of_all_cells_V": {"mean": -0.32, "standard_error": 0.066, "cells": 128, "mean_from_the_stack_with_no_layer": -0.056}, "r2SCAN": {"vacuum_step_hafnia_less_silica_eV": 0.301, "slab_gap_eV": 3.075, "highest_filled_state_shares": {"O": 0.96, "Si": 0.0, "Hf": 0.04, "Nb": 0.0, "Dy": 0.0}, "lowest_empty_state_shares": {"O": 0.33, "Si": 0.0, "Hf": 0.06, "Nb": 0.59, "Dy": 0.02}, "threshold_shift_V": -1.472, "largest_force_left_eV_per_angstrom": 0.089, "dopants": {"Dy": {"effective_coordination_number": 5.23, "oxygen_bond_angstrom": 2.241, "share_of_its_oxygens_on_Si": 0.12, "share_of_its_oxygens_on_Hf": 0.67}, "Nb": {"effective_coordination_number": 4.44, "oxygen_bond_angstrom": 1.904, "share_of_its_oxygens_on_Si": 0.0, "share_of_its_oxygens_on_Hf": 0.56}}, "Si_O_Si_bridges": 47, "oxygens_on_one_Si": 2, "O_O_bonds": 0}, "structure_from_the_learned_potentials": {"cell_angstrom": [10.5, 10.5, 29.0], "elements": "O O O O O Si Si O O O O O O O Si O O Si O O O Si Si Si Si O O Si O O O Si O Si O O O O O O O Si O O O Si O Si O O Si Si O O Si O Si O O Si Si O O O Si O Si O O Si O Si Hf Hf Hf Hf Hf O O O O Hf O O Hf O Hf Hf Hf O O O O Hf O Hf O O O O O O O O O O O O O O O Hf Hf O Hf O Hf O O O Hf O Hf O O O O Hf O Hf O Hf Hf Hf O O O O O O O O O Hf O O O Nb O Dy Nb O Dy O Dy O O O O O O O Dy Dy Dy O", "tags": "1110111100111110000111101000101100000110110110000100000100101100011000012121212121222121221112221112222122112112122122121111221111112122122122111111111111111111111111", "positions_angstrom": [[3.049, 6.042, 11.92], [2.302, 7.708, 10.212], [1.946, 4.969, 9.95], [6.349, 4.383, 5.572], [6.786, 9.09, 8.853], [4.284, 5.015, 11.399], [4.702, 2.473, 13.056], [4.476, 4.642, 9.838], [3.03, 7.819, 5.925], [0.044, 4.913, 8.303], [10.291, 0.394, 9.778], [6.33, 2.768, 12.749], [8.488, 2.03, 11.599], [7.837, 0.74, 9.511], [1.793, 6.33, 10.839], [4.617, 9.996, 6.093], [5.6, 1.878, 5.579], [1.66, 4.864, 8.359], [2.139, 3.711, 7.327], [4.0, 3.674, 12.206], [7.638, 4.601, 11.141], [7.197, 3.052, 11.381], [2.484, 8.981, 9.248], [7.954, 4.515, 5.837], [7.024, 6.098, 10.871], [3.749, 8.804, 8.274], [10.024, 2.492, 7.258], [2.183, 3.877, 5.706], [6.267, 2.775, 10.061], [4.959, 3.397, 7.652], [8.146, 7.099, 11.465], [9.105, 1.45, 10.152], [3.728, 3.622, 5.276], [8.817, 10.15, 5.973], [9.662, 0.844, 5.241], [1.021, 2.878, 5.111], [1.15, 9.013, 8.271], [7.186, 0.126, 15.864], [6.66, 6.548, 9.331], [2.187, 6.271, 7.764], [4.434, 2.379, 14.63], [3.953, 0.766, 10.691], [5.723, 0.973, 8.051], [9.632, 8.364, 9.741], [2.76, 10.241, 10.251], [6.803, 7.678, 8.124], [1.872, 5.429, 5.297], [10.202, 9.527, 8.755], [5.679, 7.827, 6.955], [5.584, 5.964, 11.728], [5.149, 3.364, 6.024], [10.038, 2.383, 5.63], [9.385, 9.998, 7.474], [8.171, 4.303, 7.452], [5.798, 0.552, 6.469], [3.799, 2.079, 9.728], [9.48, 3.697, 8.2], [8.848, 3.365, 5.09], [10.025, 2.776, 15.739], [4.233, 8.568, 6.759], [6.42, 0.088, 9.243], [9.356, 2.955, 9.594], [7.244, 10.468, 6.089], [8.555, 5.945, 5.32], [9.135, 7.288, 6.039], [4.701, 9.989, 14.976], [4.901, 3.175, 9.244], [8.223, 7.359, 7.398], [0.26, 7.228, 6.217], [1.817, 6.752, 6.252], [8.934, 8.699, 5.238], [9.649, 7.737, 11.266], [0.89, 1.377, 23.473], [5.007, 5.115, 19.718], [3.484, 3.127, 22.388], [4.379, 8.65, 19.456], [8.733, 6.627, 22.365], [1.331, 4.361, 19.373], [2.368, 4.876, 22.093], [8.684, 6.589, 20.269], [7.613, 4.878, 22.081], [4.224, 6.976, 13.755], [4.855, 3.131, 23.862], [7.297, 10.121, 23.898], [6.149, 1.375, 23.485], [7.41, 1.51, 18.858], [3.485, 6.629, 22.386], [7.339, 3.443, 18.066], [8.731, 10.127, 22.364], [2.042, 3.124, 23.91], [9.045, 3.152, 20.192], [9.037, 4.461, 17.97], [6.186, 5.275, 17.797], [6.15, 4.877, 23.482], [10.099, 3.126, 23.84], [0.894, 4.874, 23.475], [7.88, 5.622, 15.699], [5.535, 8.259, 13.016], [1.893, 10.176, 16.051], [4.894, 1.383, 21.903], [4.895, 8.377, 21.902], [7.298, 6.627, 23.896], [2.04, 6.627, 23.902], [3.692, 10.298, 20.268], [7.614, 8.376, 22.078], [10.142, 1.38, 21.884], [3.742, 3.145, 20.362], [8.805, 9.933, 20.228], [10.142, 8.381, 21.885], [6.177, 3.472, 19.755], [6.167, 9.779, 19.798], [6.151, 8.374, 23.48], [2.153, 6.085, 18.398], [7.298, 3.128, 23.898], [0.894, 8.378, 23.473], [3.419, 6.538, 20.135], [3.483, 10.13, 22.385], [4.854, 10.13, 23.857], [10.195, 7.713, 15.659], [2.039, 10.127, 23.906], [3.41, 8.891, 16.26], [2.297, 2.526, 16.771], [5.508, 1.323, 19.889], [5.867, 7.09, 19.713], [10.1, 6.628, 23.84], [4.854, 6.628, 23.862], [3.686, 4.621, 18.176], [7.543, 8.256, 19.815], [2.924, 7.914, 17.986], [2.538, 2.766, 18.817], [4.411, 5.173, 14.3], [9.924, 5.002, 19.723], [8.731, 3.128, 22.365], [9.426, 1.209, 19.547], [2.366, 1.379, 22.09], [10.142, 4.875, 21.887], [9.612, 0.422, 17.687], [2.369, 8.38, 22.092], [4.892, 4.882, 21.902], [0.865, 1.652, 18.83], [10.098, 10.133, 23.839], [7.613, 1.376, 22.087], [7.406, 8.135, 15.154], [0.603, 1.309, 16.572], [7.682, 7.808, 17.8], [2.668, 7.964, 14.455], [1.865, 5.493, 16.45], [6.711, 6.684, 16.516], [4.437, 1.791, 18.298], [5.3, 1.067, 16.424], [6.395, 9.445, 14.207], [4.048, 1.176, 12.264], [8.832, 9.258, 16.509], [0.193, 6.431, 18.384], [0.654, 8.984, 14.271], [0.277, 6.489, 11.33], [10.096, 8.74, 12.406], [5.383, 0.041, 10.455], [4.717, 9.609, 17.62], [9.95, 0.174, 15.071], [7.311, 0.177, 13.287], [4.967, 7.259, 15.772], [8.288, 1.708, 14.779], [10.142, 5.599, 16.354], [3.55, 4.16, 15.934], [6.835, 2.735, 16.303]]}, "structure_after_r2SCAN": {"cell_angstrom": [10.5, 10.5, 29.0], "elements": "O O O O O Si Si O O O O O O O Si O O Si O O O Si Si Si Si O O Si O O O Si O Si O O O O O O O Si O O O Si O Si O O Si Si O O Si O Si O O Si Si O O O Si O Si O O Si O Si Hf Hf Hf Hf Hf O O O O Hf O O Hf O Hf Hf Hf O O O O Hf O Hf O O O O O O O O O O O O O O O Hf Hf O Hf O Hf O O O Hf O Hf O O O O Hf O Hf O Hf Hf Hf O O O O O O O O O Hf O O O Nb O Dy Nb O Dy O Dy O O O O O O O Dy Dy Dy O", "tags": "1110111100111110000111101000101100000110110110000100000100101100011000012121212121222121221112221112222122112112122122121111221111112122122122111111111111111111111111", "positions_angstrom": [[2.997, 6.081, 11.867], [2.263, 7.716, 10.185], [1.902, 4.966, 9.949], [6.349, 4.383, 5.572], [6.788, 9.088, 8.854], [4.248, 5.069, 11.389], [4.619, 2.53, 13.002], [4.427, 4.686, 9.808], [3.03, 7.819, 5.925], [0.044, 4.913, 8.303], [10.254, 0.385, 9.789], [6.267, 2.839, 12.734], [8.444, 2.066, 11.59], [7.805, 0.762, 9.506], [1.742, 6.343, 10.813], [4.617, 9.996, 6.093], [5.6, 1.878, 5.579], [1.66, 4.864, 8.359], [2.139, 3.711, 7.327], [3.929, 3.684, 12.098], [7.633, 4.614, 11.113], [7.149, 3.084, 11.365], [2.479, 8.986, 9.241], [7.954, 4.515, 5.837], [6.996, 6.102, 10.846], [3.749, 8.804, 8.274], [10.024, 2.492, 7.258], [2.183, 3.877, 5.706], [6.216, 2.795, 10.057], [4.959, 3.397, 7.652], [8.105, 7.118, 11.423], [9.073, 1.453, 10.161], [3.728, 3.622, 5.276], [8.817, 10.15, 5.973], [9.662, 0.844, 5.241], [1.021, 2.878, 5.111], [1.15, 9.013, 8.271], [7.0, 0.261, 15.595], [6.646, 6.532, 9.296], [2.187, 6.271, 7.764], [4.299, 2.493, 14.556], [3.922, 0.786, 10.655], [5.723, 0.973, 8.051], [9.596, 8.324, 9.65], [2.726, 10.26, 10.226], [6.803, 7.678, 8.124], [1.872, 5.429, 5.297], [10.202, 9.527, 8.755], [5.679, 7.827, 6.955], [5.572, 5.975, 11.684], [5.149, 3.364, 6.024], [10.038, 2.383, 5.63], [9.385, 9.998, 7.474], [8.171, 4.303, 7.452], [5.798, 0.552, 6.469], [3.763, 2.087, 9.676], [9.48, 3.697, 8.2], [8.848, 3.365, 5.09], [9.783, 2.968, 15.476], [4.233, 8.568, 6.759], [6.402, 0.082, 9.245], [9.359, 2.948, 9.588], [7.244, 10.468, 6.089], [8.555, 5.945, 5.32], [9.135, 7.288, 6.039], [4.502, 10.163, 14.803], [4.855, 3.214, 9.247], [8.223, 7.359, 7.398], [0.26, 7.228, 6.217], [1.817, 6.752, 6.252], [8.934, 8.699, 5.238], [9.595, 7.756, 11.193], [0.519, 1.579, 23.213], [4.708, 5.295, 19.501], [3.113, 3.329, 22.128], [4.053, 8.828, 19.272], [8.361, 6.829, 22.105], [1.024, 4.562, 19.112], [1.997, 5.078, 21.833], [8.357, 6.782, 20.007], [7.242, 5.08, 21.82], [4.011, 7.122, 13.683], [4.484, 3.333, 23.602], [6.926, 10.323, 23.638], [5.778, 1.577, 23.224], [7.054, 1.654, 18.615], [3.114, 6.831, 22.126], [7.097, 3.625, 17.9], [8.359, 10.329, 22.104], [1.67, 3.326, 23.65], [8.676, 3.358, 19.871], [8.773, 4.678, 17.703], [5.936, 5.417, 17.576], [5.778, 5.079, 23.222], [9.728, 3.328, 23.58], [0.523, 5.076, 23.215], [7.63, 5.799, 15.467], [5.274, 8.372, 12.819], [1.665, 10.391, 15.864], [4.523, 1.585, 21.643], [4.524, 8.579, 21.642], [6.927, 6.829, 23.636], [1.669, 6.829, 23.642], [3.337, 10.502, 20.004], [7.243, 8.578, 21.818], [9.77, 1.582, 21.624], [3.409, 3.334, 20.112], [8.476, 10.125, 19.96], [9.771, 8.583, 21.625], [5.855, 3.645, 19.543], [5.829, 9.966, 19.63], [5.78, 8.576, 23.22], [1.872, 6.283, 18.146], [6.926, 3.33, 23.638], [0.522, 8.58, 23.213], [3.102, 6.737, 19.898], [3.112, 10.332, 22.125], [4.482, 10.332, 23.597], [9.977, 7.888, 15.41], [1.668, 10.33, 23.646], [3.169, 9.107, 16.084], [1.976, 2.758, 16.536], [5.165, 1.512, 19.664], [5.558, 7.274, 19.45], [9.729, 6.83, 23.58], [4.483, 6.83, 23.602], [3.411, 4.82, 17.964], [7.221, 8.462, 19.577], [2.624, 8.124, 17.766], [2.215, 2.946, 18.578], [4.206, 5.282, 14.112], [9.624, 5.222, 19.457], [8.36, 3.33, 22.105], [9.102, 1.386, 19.288], [1.995, 1.581, 21.83], [9.771, 5.077, 21.627], [9.289, 0.649, 17.422], [1.998, 8.583, 21.832], [4.521, 5.084, 21.642], [0.556, 1.831, 18.594], [9.727, 10.335, 23.579], [7.242, 1.578, 21.827], [7.16, 8.275, 14.949], [0.331, 1.51, 16.348], [7.445, 7.997, 17.575], [2.45, 8.14, 14.304], [1.634, 5.664, 16.205], [6.485, 6.837, 16.331], [4.121, 1.985, 18.046], [5.17, 1.195, 16.293], [6.162, 9.578, 13.989], [4.005, 1.21, 12.219], [8.612, 9.411, 16.279], [-0.085, 6.643, 18.123], [0.489, 9.199, 14.116], [0.226, 6.514, 11.301], [10.015, 8.856, 12.231], [5.333, 0.033, 10.422], [4.494, 9.775, 17.434], [9.735, 0.356, 14.846], [7.1, 0.258, 13.034], [4.718, 7.408, 15.637], [8.068, 1.877, 14.556], [9.907, 5.768, 16.092], [3.346, 4.306, 15.79], [6.687, 2.881, 16.126]]}, "notes_on_the_results": {"known_limit": "Where our DFT code holds a lanthanide's 4f shell in the core, it uses pslibrary's PAW files with an added f projector. That projector was set by agreement with VASP, so a repeat in VASP isn't wholly independent. "}, "run_times": ["melt and quench of 2 cells with the learned potential PET-MAD, 64 runs (166 atoms): 2,020 to 5,031 s each on 4 vCPUs (AMD EPYC, Intel Xeon).", "r²SCAN relaxation in our DFT code, 128 runs (166 atoms): 117 to 952 s each on 16 vCPUs (AMD EPYC, Intel Xeon).", "HSE06 single point in our DFT code, 4 runs (166 atoms): 514 to 1,185 s each on 16 vCPUs (AMD EPYC, Intel Xeon)."]}